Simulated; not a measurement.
{"fragment": "Mo((CH3)3CN)2(N(CH3)2)2", "formula": "MoC12H30N4", "covered_by": "N(CH3)2*, 4 in the cell, or 2.4 a nm²", "face": "tetragonal MoSi₂(112)", "about": "Part of a network of reactions for the thermal atomic layer deposition of MoSi2 on itself. The slab was cut from the crystal at rev-vdW-DF2's lattice (a = 3.215, c = 7.867 Å), and is 8.3 Å thick, with its lowest 57% of atoms held and Si outermost. In rev-vdW-DF2 it had the lowest surface energy of 19 endings of 9 low-index faces that aren't polar, each in its smallest cell, at chemical potentials midway between those of the film's equilibria with its two neighbouring solids. In rev-vdW-DF2's tests of this slab with Cl, CO and an adatom, a finer k-mesh than the energies' moved an energy of adsorption by up to 0.02 eV (1.8%), a wider cell (where the site was the same) by 0.03 eV (2.3%), and more held layers by 0.09 eV (7.4%), where the percentages are of those energies' mean size. Its outer atoms shift off their symmetric places, in patterns that lie within 0.02 eV a cell of one another. The film is taken to be this form of the crystal, though it may grow in another, or be amorphous.", "method": "Plane-wave PAW DFT in our DFT code. rev-vdW-DF2 made the structures and vibrations, from starts that learned potentials proposed, and r²SCAN+rVV10, optB88-vdW and RPBE are single points on those structures. optB88-vdW is close kin to rev-vdW-DF2, so their agreement shows little. RPBE has no dispersion, so it binds large fragments too weakly, to the slab and to each other. A star marks what is adsorbed. Energies are electronic, with no zero-point energy unless they say so. PET-MAD ran with D3 dispersion. The slab is Mo32Si80, with its lowest 64 atoms held, in a cell of 1.65 nm² by 30 Å, with a dipole correction. Its k-mesh is 2×2 shifted for structures and 2×2 shifted for energies, which are extrapolated from a Gaussian smearing of 0.2 eV. Each energy had a search for lower electronic states. rev-vdW-DF2's also tested for a magnet, and the other methods have spin only where it found one. In a bond or a structure the slab's atoms are marked (s) and the layer's (l), and z is from the slab's highest atom under the layer alone. Atoms count as bonded within 1.22 times the sum of their covalent radii plus 0.1 Å, and hollows of different stacking aren't told apart. Wavenumbers are with the slab held still, so by the reduced mass the stretch of a bond to one of its atoms is too low, by up to about half where that atom is much the lighter. The layer is held still too, so the stretch of a heavy atom's bond to one of its light atoms can be several times too low. The layer's copies are spectators, and whatever the equation names is added to them. Every structure has that same count, which stay whole on the slab but are arranged anew, and its energy is taken against the layer alone, as its own search arranged it, which needn't be the lowest way. What is added can squeeze the spectators into the rest of a small cell, which can cost more than on a wide face at this coverage. Only a metal atom that is added, bare or in a complex, may bond to spectators, and not if one of its ligands is their like. Any other bond to one counts as another species, and so as another step. Whether such a layer would form, or last at a process's temperature, isn't tested here.", "the_layer_alone_in_rev-vdW-DF2": {"copies_by_their_bonds": {"N to 1 Si": 4}}, "known_errors": ["Against 9 binding energies of H, O and small molecules on Ru, Rh and Ir, derived from measurements, the mean absolute error was 0.33 eV (29% of the mean size) in rev-vdW-DF2, 0.49 (43%) in r²SCAN+rVV10, 0.33 (29%) in optB88-vdW and 0.29 (25%) in RPBE. In rev-vdW-DF2, all of them were too strong. RPBE's error is mostly that of NH₃ and two alkanes, which it binds too weakly or not at all. In rev-vdW-DF2, 7 differences between them of over 0.2 eV (0.61 on average) were 25% off, and 100% had the right sign. So rev-vdW-DF2 missed our pass mark (0.2 eV and 25%, with differences under 50% off and 85% right in sign). Trends between faces are barely tested. No measured case had a halogen, a precursor or a large ligand, or was on Mo or a compound.", "In all 26 whole reactions that were checked against tabulated enthalpies (of metal halides, carbonyls and RuO₄), all four methods put the way from the gaseous precursor to the film too far uphill, by a mean 1.6 to 1.9 eV a molecule (47% to 57% of the mean size). Their spread doesn't show this error, and how it's shared among the steps is unknown.", "That check is of clean faces. Among spectators only two values were checked, water's binding among O on Ru and CO's barrier to burning among O on Rh (with 0.44 of a layer, against the measured 0.5), and the mean absolute error was 0.18 eV (20% of the mean size) in rev-vdW-DF2, 0.33 (37%) in r²SCAN+rVV10, 0.18 (21%) in optB88-vdW and 0.27 (30%) in RPBE. These are too few for a pass.", "A lower arrangement may exist. A fragment that is no step's reactant has seldom had such a start.", "Of 161 random states and tops on covered faces, a search twice as long from another seed found one lower by over 0.1 eV for 29 (18%), by 1.12 eV at most, and only a higher one for 25. It found one for 1 of the 2 that had none.", "In 14 random cases with no spin in the narrower cells, VASP's r²SCAN+rVV10 gave the saddles' heights over their two ends within 0.008 eV of this program's on average (1.0% of their mean size), and 0.04 eV at worst."], "search": "The learned potential PET-MAD relaxed 56 starts, and then 72 changes to the lowest. The starts brought the free molecule down onto the layer or into a hole in it, or took its poses from the clean face, so a lower form may lie behind a barrier. One more had DFT's state on the clean face, held while the spectators settled. Some were set aside, as one of the slab's atoms left its site (1 start). Another learned potential relaxed the lowest again. DFT relaxed 6 of the proposed structures.", "reaction": "Mo((CH3)3CN)2(N(CH3)2)2(g) → Mo((CH3)3CN)2(N(CH3)2)2*", "its_energy_eV": {"covered": {"rev-vdW-DF2": -2.18, "r²SCAN+rVV10": -2.68, "optB88-vdW": -2.47, "RPBE": 1.95, "range": "4.63 eV, 200% of their mean size (0.50 eV without RPBE)", "signs": "differ, but only by RPBE's"}, "clean": {"rev-vdW-DF2": -3.08, "r²SCAN+rVV10": -3.47, "optB88-vdW": -3.25, "RPBE": -0.06}}, "rise_from_the_clean_face_eV": {"rev-vdW-DF2": 0.9, "r²SCAN+rVV10": 0.79, "optB88-vdW": 0.78, "RPBE": 2.01, "range": "1.23 eV, 110% of their mean size (0.12 eV without RPBE)", "signs": "agree"}, "entrance": "PET-MAD pressed the molecule through the layer onto the slab and lifted it off in several ways, and DFT relaxed only the highest point of the lowest one or two, with the height of its centre held and springs that keep its bonds from stretching far, which can raise it. A point whose layer then moved by over 0.8 Å is passed over, so the easiest way in may be lower. It lay 5.7 Å from the slab, and at -0.15 eV against the free molecule in rev-vdW-DF2. So no clear barrier over the gas was seen, but the potential may hide one further in. The layer moved by up to 0.8 Å in that relaxation, so a point further in may lie higher.", "in_rev-vdW-DF2": {"bonded": "Mo to 1 Mo and 1 Si; N to 1 Si (×2)", "bonded_on_the_clean_face": "Mo to 1 Mo and 2 Si; N to 1 Si (×2)", "bonds_to_the_slab_Å": {"Mo1–Si(s)": [3.2], "Mo1–Mo(s)": [3.39], "N34–Si(s)": [1.89], "N43–Si(s)": [1.88]}, "own_bonds_Å": {"C2–C6": 1.54, "C6–C7": 1.54, "C6–C11": 1.54, "Mo1–N15": 1.76, "C6–N15": 1.45, "C16–C20": 1.54, "C20–C21": 1.53, "C20–C25": 1.54, "Mo1–N29": 1.76, "C20–N29": 1.46, "Mo1–N34": 2.23, "C30–N34": 1.48, "N34–C35": 1.48, "Mo1–N43": 2.23, "C39–N43": 1.48, "N43–C44": 1.49}, "bader_charge_e": -0.55, "bader_charges_e": {"Mo1": 1.9, "C2": 0.02, "C6": 0.38, "C7": 0.03, "C11": 0.03, "N15": -1.0, "C16": 0.01, "C20": 0.37, "C21": 0.03, "C25": 0.02, "N29": -0.96, "C30": 0.29, "N34": -1.33, "C35": 0.28, "C39": 0.28, "N43": -1.33, "C44": 0.28}, "work_function_eV": {"the_layer_alone": 3.87, "with_it": 3.0}, "to_the_nearest_spectators_Å": ["H4–H(l) 2.00", "H36–H(l) 2.06", "H46–H(l) 2.29"], "structure_Å": "Mo1 0.00 0.00 2.08; C2 1.54 -2.66 4.72; H3 0.87 -3.43 4.31; H4 2.39 -2.55 4.03; H5 1.91 -3.02 5.69; C6 0.81 -1.32 4.90; C7 1.71 -0.34 5.68; H8 2.71 -0.26 5.23; H9 1.84 -0.71 6.71; H10 1.26 0.66 5.72; C11 -0.47 -1.56 5.72; H12 -0.95 -0.61 6.01; H13 -1.20 -2.16 5.16; H14 -0.21 -2.10 6.64; N15 0.50 -0.74 3.60; C16 -3.23 2.41 2.85; H17 -3.21 2.91 1.87; H18 -3.79 3.04 3.56; H19 -3.76 1.45 2.75; C20 -1.80 2.20 3.38; C21 -1.85 1.56 4.77; H22 -2.39 2.23 5.47; H23 -0.83 1.40 5.16; H24 -2.37 0.60 4.74; C25 -1.10 3.57 3.47; H26 -0.97 4.01 2.47; H27 -1.73 4.26 4.06; H28 -0.12 3.49 3.96; N29 -1.07 1.35 2.45; C30 2.04 2.37 2.53; H31 1.24 3.05 2.20; H32 3.01 2.85 2.32; H33 1.95 2.18 3.61; N34 1.93 1.09 1.79; C35 3.01 0.17 2.21; H36 4.00 0.60 1.96; H37 2.91 -0.79 1.70; H38 2.95 0.02 3.30; C39 -0.98 -3.00 2.24; H40 0.07 -3.20 1.96; H41 -1.06 -3.01 3.34; H42 -1.62 -3.79 1.82; N43 -1.42 -1.69 1.72; C44 -2.79 -1.43 2.22; H45 -3.19 -0.51 1.79; H46 -3.44 -2.27 1.93; H47 -2.77 -1.36 3.32; Mo(s) 0.45 -0.35 -1.26; Si(s) 1.96 1.27 -0.10; Si(s) -1.43 -1.78 -0.16; H(l) 4.22 -1.99 3.45; H(l) 5.15 2.28 1.64; H(l) -4.51 -3.79 3.28"}, "notes": ["Mo((CH3)3CN)2(N(CH3)2)2* is bound differently on the clean face (Mo to 1 Mo and 2 Si; N to 1 Si (×2)), so the two faces' values are of unlike states."], "run_times": ["a search for a fragment's layers with the learned potential PET-MAD (229 atoms): 10,271 s on 16 vCPUs (AMD EPYC).", "anneals by molecular dynamics, and relaxations with a learned potential, and not DFT (148 atoms): 136 s on one shared H100.", "relaxations with a learned potential, and not DFT, 2 runs (148 to 195 atoms): 2 to 3 s each on one shared H100.", "rev-vdW-DF2 relaxation of a slab in our DFT code, 10 runs (148 to 195 atoms): 259 to 2,299 s each on 16 vCPUs (AMD EPYC, Intel Xeon).", "rev-vdW-DF2 single point on a slab in our DFT code, with a search for lower electronic states, 7 runs (148 to 195 atoms): 89 to 1,006 s each on 16 vCPUs (AMD EPYC, Intel Xeon).", "a search for a fragment's poses with the learned potential PET-MAD (159 atoms): 3,012 s on 16 vCPUs (AMD EPYC).", "a search for a fragment's poses among spectators with the learned potential PET-MAD (195 atoms): 3,075 s on 16 vCPUs (Intel Xeon).", "a search for spectators' places around a held fragment with the learned potential PET-MAD (195 atoms): 616 s on 16 vCPUs (Intel Xeon).", "r²SCAN+rVV10 single point on a slab in our DFT code, with a search for lower electronic states, 4 runs (148 to 195 atoms): 116 to 204 s each on 16 vCPUs (AMD EPYC).", "optB88-vdW single point on a slab in our DFT code, with a search for lower electronic states, 4 runs (148 to 195 atoms): 60 to 274 s each on 16 vCPUs (AMD EPYC, Intel Xeon).", "RPBE single point on a slab in our DFT code, with a search for lower electronic states, 4 runs (148 to 195 atoms): 45 to 84 s each on 16 vCPUs (AMD EPYC, Intel Xeon).", "rev-vdW-DF2 force constants of an adsorbate by finite differences in our DFT code, 8 runs (195 atoms): 871 to 3,574 s each on 16 vCPUs (AMD EPYC, Intel Xeon).", "rev-vdW-DF2 relaxation with a molecule's height held in our DFT code, with the learned potential PET-MAD choosing the steps, 2 runs (195 atoms): 346 to 637 s each on 16 vCPUs (AMD EPYC, Intel Xeon)."]}